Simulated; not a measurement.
{"property": "capture of carriers at a defect's level", "host": "monoclinic HfO₂", "formula": "HfO2", "space_group": "P2_1/c", "defect": "Si on a site of Hf next to Y on a site of Hf", "symbol": "Si_Hf–Y_Hf", "level": "(-2/-3)", "series": ["Capture at the levels of Si_Hf–Y_Hf in monoclinic HfO₂", "Capture at the (-2/-3) level of Si_Hf in monoclinic HfO₂, alone and with a neighbouring defect", "Capture at the (-2/-3) level of Y_Hf in monoclinic HfO₂, alone and with a neighbouring defect"], "method": "Every value is calculated by DFT, and not measured, in our plane-wave PAW DFT code. Each is under its method's name: the screened hybrid HSE06; DD-r²SCAN, which is r²SCAN with a share of 1/ε∞ = 0.22 of unscreened exact exchange; the middle-range hybrid HISS; or plain r²SCAN, whose gap is too narrow. The cell has 144 sites, on r²SCAN's lattice, with one mean-value k-point and smooth cutoffs centred on 510 eV (HSE06 and HISS) and 540 eV (DD-r²SCAN and r²SCAN). Each charge's start came from a search of many sites, shapes and spins in r²SCAN and HSE06, on an earlier build. HSE06 relaxed those starts. To find two states that a downhill path joins, one charge's structure is then given the other charge and relaxed. Each method relaxed both states at those spins, and followed each along the line through the minima, with closed shells kept unpolarised. Lower electronic states were searched for at both minima's structures, and not at the other points. The points take a looser SCF tolerance than the default, which moved a test's energy by under 0.2 meV. Where the carrier leaves its orbital on the defect, the difference of the two curves is extended as a straight line. Levels have Kumagai and Oba's correction (Phys. Rev. B 89, 195205), and count from that method's own band edges. The ions beyond the cell are added, as a second vibration that a point charge displaces, to the relaxation energies, Huang–Rhys factors, light, barriers and cross-sections. Cross-sections follow Alkauskas, Yan and Van de Walle (Phys. Rev. B 90, 075202), on each method's anharmonic curves. All take HSE06's electron–phonon coupling with the bands within 26 meV of the edge, uncorrected for the cell's charge, and a point charge's Sommerfeld factor at HSE06's harmonic mean mass. That analysis is by our own code. There is no spin–orbit coupling, dispersion term, vibrational entropy or narrowing of the gap by vibrations.", "lab_check": {"result": "This kind missed most of the marks that were set before it was compared with measurements. Only its levels passed. The figures are HSE06's, mostly for Si, Ge and GaN, and no gate oxide or silicon nitride was checked.", "levels": "Passed in HSE06 and DD-r²SCAN, and missed in the other two. 55 of 57 were found, and missed by 0.13 eV on average (10% of the gap), and by up to 0.67. DD-r²SCAN's missed by 0.13, HISS's by 0.18 and r²SCAN's by 0.28. Differences within a host missed by 0.14 eV, which is 90% of their mean size, though those over 0.2 eV had the right sign in 93% of pairs. The only three in oxides (Ga₂O₃ and ZnO) were all about 0.4 eV too shallow (34 to 71% of their depth). HSE06's gaps of GaN and AlN are 8% too narrow, and the other hybrids' 5 to 16% too wide. Oxides' gaps may be further off.", "relaxation_energies": "Missed. 20 were too large by 0.17 eV on average (53% of the measured mean), as an offset and not a factor, and the other hybrids' were larger still. In GaN about 0.07 eV of that comes from how the measured ones are defined. Changes within a host were good to 28%, and those over 0.1 eV had the right sign in 96% of pairs. Ten phonon energies were 37% too low, largely as they leave out the ions beyond the cell.", "light": "Missed. All 16 energies were too low, by 0.45 eV on average (17%; DD-r²SCAN's missed by 12% and HISS's by 11%) and by up to 1.3 in ZnO, though changes over 0.2 eV within a host all had the right sign. Ten widths in GaN were within 11% on average, but their order was unreliable.", "cross_sections": "Missed badly. 30 of 44 got a value. The 16 that release under three times their relaxation energy were off by a median factor of 10, and by up to 10⁵. The other 14 were off by a median factor of about 6,000, and by up to 10¹⁰ or more, nearly all too low, as were all 7 at attractive centres.", "barriers": "Missed. The cross-sections' own had a value for only 11, which missed by 0.02 eV on average, or as much as their size. Of the 16 classical barriers on the curves, 8 were under 0.1 eV, and the rest were 0.12 to 2.3 eV. So a high barrier or a small cross-section here doesn't show that the real capture is slow."}, "known_error": "A random sample, of 69 levels of 25 defects, was repeated in HSE06 in a cell about twice as large, at one k-point. In gaps over 2 eV the levels moved by 0.3% of the gap on average, the relaxation energies by 1.5% of their mean and the barriers by 5% of theirs. In narrower gaps those were 1.3%, 7% and 27%, the last mostly in a few cases. Cross-sections typically moved under twofold, but at worst by over 10⁵ (in Ge). By the later, fuller set of those repeats, about one in nine distances between the minima, and one in seven Huang–Rhys factors, moved by 10% or more. Searching 26 crossings in all coordinates changed their barriers by about 20% of their mean, and lowered 5 by over 0.1 eV. In a small cell, VASP's HSE06 repeated 172 sums of the two relaxation energies to 0.3% of their mean in the wider gaps, and to 0.5% in the narrower. In one more it ended in another electronic state, and was 55% higher. A barrier that rests on an extended curve is rough. Searching 61 defects again, with three times the random moves, found a lower state at 7 of their 183 stable charges (4%).", "definitions": "Q is the mass-weighted distance along the straight line from the higher charge's minimum (x = 0) to the lower's (x = 1). A charge's relaxation energy is its energy at the other's structure above its own minimum. Its phonon energy is from the cell's curvature along Q about that minimum, and its Huang–Rhys factor counts the phonons in its relaxation. A barrier on the curves is the least classical energy at which the two states meet, with the carrier at its band's edge. Tunnelling or a crossing off the line can make a real activation energy far lower, and a repulsive centre's field adds to it. Marcus's is (released − λ)²/4λ, for the mean relaxation energy λ, where the two are within twofold. A capture is inverted if it releases more than the final charge's relaxation energy. Light's energies are vertical ones, between the level and that band's edge. They're given where they lie in the gap and both charges keep the carrier on the defect, and don't show that it glows. A width is at half height, for a Gaussian. It takes one vibration along the line for all those in the cell, and so is narrower than they would give wherever soft and stiff ones both take part. A cross-section is for direct capture by many phonons alone, into one final structure, and is the coefficient over √(3kT/m), with the density-of-states mass. It leaves out capture through excited or hydrogen-like states, other vibrations, Auger capture and light, so a real one can be far larger. The carrier is taken to be in its band, though many oxides trap holes by themselves. A host's atom between the sites, with an empty site beside it, has sometimes just swung aside by about 1 Å, with its bonds whole. A small v is a vacancy.", "notes_with_values_in_HSE06_unless_they_name_another_method": ["In this host HSE06 traps a hole with no defect, about 0.11 eV from its band's edge. So a defect binds one only by as much as its level is deeper than that.", "Some of these results are doubtful; see the notes after them."], "band_gap_eV": {"HSE06": 5.72, "DD-r²SCAN": 6.58, "HISS": 6.58, "r²SCAN": 4.59}, "level_above_valence_band_eV": {"HSE06": 5.24, "DD-r²SCAN": 5.89, "HISS": 6.04, "r²SCAN": 4.56}, "distance_between_the_minima_u½Å": {"HSE06": 1.97, "DD-r²SCAN": 1.99, "HISS": 1.99, "r²SCAN": 1.91}, "longest_move_of_an_atom_Å": {"HSE06": 0.15, "DD-r²SCAN": 0.15, "HISS": 0.15, "r²SCAN": 0.15}, "part_of_each_relaxation_energy_from_ions_beyond_the_cell_eV": 0.28, "states": [{"charge": -2, "net_spin_μB": 1, "structure_in_HSE06": "One Si lies 0.63 Å from a 7-fold site of Hf, with 3 O at 1.64 to 1.69 Å. One Y lies on a 7-fold site of Hf, with 7 O at 2.14 to 2.36 Å. Those two atoms are 3.74 Å apart.", "relaxation_energy_eV": {"HSE06": 1.26, "DD-r²SCAN": 1.31, "HISS": 1.38, "r²SCAN": 1.13}, "phonon_energy_meV": {"HSE06": 47, "DD-r²SCAN": 48, "HISS": 49, "r²SCAN": 45}, "Huang_Rhys_factor": {"HSE06": 24.0, "DD-r²SCAN": 25.0, "HISS": 26.0, "r²SCAN": 22.0}}, {"charge": -3, "net_spin_μB": 0, "structure_in_HSE06": "One Si lies 0.51 Å from a 7-fold site of Hf, with 3 O at 1.72 to 1.84 Å. One Y lies on a 7-fold site of Hf, with 7 O at 2.15 to 2.38 Å. Those two atoms are 3.72 Å apart.", "relaxation_energy_eV": {"HSE06": 1.05, "DD-r²SCAN": 1.11, "HISS": 1.19, "r²SCAN": 0.85}, "phonon_energy_meV": {"HSE06": 42, "DD-r²SCAN": 43, "HISS": 45, "r²SCAN": 39}, "Huang_Rhys_factor": {"HSE06": 21.0, "DD-r²SCAN": 22.0, "HISS": 24.0, "r²SCAN": 18.0}}], "electron_capture": {"reaction": "Si_Hf–Y_Hf(-2) + e⁻ → Si_Hf–Y_Hf(-3)", "centre": "repulsive", "energy_released_eV": {"HSE06": 0.48, "DD-r²SCAN": 0.69, "HISS": 0.54, "r²SCAN": 0.03}, "barrier_on_the_curves_eV": {"HSE06": 0.09, "DD-r²SCAN": 0.05}, "Marcus's_barrier_eV": {"HSE06": 0.1, "DD-r²SCAN": 0.05, "HISS": 0.11, "r²SCAN": 0.23}, "absorbed_light_that_frees_the_carrier_eV": {"HSE06": 1.74, "DD-r²SCAN": 2.0, "HISS": 1.91, "r²SCAN": 1.16}, "direct_multiphonon_cross_section_at_300_K_cm²": {"HSE06": 2.5e-19, "DD-r²SCAN": 1.3e-18, "HISS": 1.5e-19, "r²SCAN": 6.9e-22}, "its_range_among_the_hybrids_in_decades": 0.9, "in_HSE06": {"coupling_eV_per_u½Å": 0.064, "coupling_taken_at": "Si_Hf–Y_Hf(-3)", "Sommerfeld_factor_at_300_K": 0.00016, "coefficient_at_300_K_cm³_per_s": 2.3e-12, "cross_section_cm²": {"150 K": 8.3e-21, "450 K": 1.4e-18}, "its_activation_energy_near_300_K_eV": 0.12}}, "hole_capture": {"reaction": "Si_Hf–Y_Hf(-3) + h⁺ → Si_Hf–Y_Hf(-2)", "centre": "attractive", "energy_released_eV": {"HSE06": 5.24, "DD-r²SCAN": 5.89, "HISS": 6.04, "r²SCAN": 4.56}, "barrier_rests_on_an_extended_curve_in": "r²SCAN", "barrier_on_the_curves_eV": {"HSE06": "over 2.5", "DD-r²SCAN": "over 2.5", "HISS": "over 2.5", "r²SCAN": "over 2.5"}, "Marcus's_barrier_eV": {"HSE06": "over 2.5", "DD-r²SCAN": "over 2.5", "HISS": "over 2.5", "r²SCAN": "over 2.5"}, "emitted_light_eV": {"HSE06": 3.98, "DD-r²SCAN": 4.58, "HISS": 4.66, "r²SCAN": 3.42}, "its_width_at_0_K_eV": {"HSE06": 0.62, "DD-r²SCAN": 0.63, "HISS": 0.65, "r²SCAN": 0.59}, "doubts_on_the_cross_section": "In HSE06 the capture releases over three times its relaxation energy, where one vibration gives far too little, and other routes usually take over. An attractive centre often captures much faster through its hydrogen-like states.", "direct_multiphonon_cross_section_at_300_K_cm²": {"HSE06": "under 1e-24", "DD-r²SCAN": "under 1e-24", "HISS": "under 1e-24", "r²SCAN": "under 1e-24"}, "in_HSE06": {"coupling_eV_per_u½Å": 0.013, "coupling_taken_at": "Si_Hf–Y_Hf(-2)", "Sommerfeld_factor_at_300_K": 45.0}}, "agreement_between_methods": {"the_level_lies": {"in the gap's upper half": "HSE06, DD-r²SCAN, HISS and r²SCAN"}, "the_lower_barrier_on_the_curves_is": {"the electron's": "HSE06, DD-r²SCAN, HISS and r²SCAN"}, "the_electron's_capture_is": {"not inverted": "HSE06, DD-r²SCAN, HISS and r²SCAN"}, "the_hole's_capture_is": {"inverted": "HSE06, DD-r²SCAN, HISS and r²SCAN"}, "range_of_λ_among_the_hybrids_as_percent_of_its_mean": 11}, "atoms_in_HSE06": {"orbital_that_takes_the_carrier": "By Löwdin's projections at x = 0.5 and one k-point, which can make like atoms differ, it has 63% on Si1 (mostly s), and 3% on the half of the atoms that is furthest from the defect.", "bonds_and_near_distances_that_change_most_Å_from_-2_to_-3": ["O3–Si1 1.695 → 1.838", "O2–Si1 1.668 → 1.767", "O1–Si1 1.641 → 1.718", "Hf1–O1 2.131 → 2.055", "Hf2–O2 2.109 → 2.041", "Hf1–O3 2.152 → 2.096"], "columns": "atom | place at x = 0, in Å from the defect's middle | move to x = 1, in Å | moments at x = 0 and 1, in μB | Bader charges likewise", "nearest_atoms": ["Si1 | -1.17 1.43 0.33 | -0.08 -0.06 -0.09 | 0.56 0.00 | 2.51 1.84", "Y1 | 1.17 -1.43 -0.33 | 0.00 0.02 0.01 | 0.00 0.00 | 2.26 2.25", "O1 | 0.04 0.32 0.41 | 0.12 0.08 -0.02 | 0.06 0.00 | -1.55 -1.54", "O2 | -0.56 2.70 -0.56 | 0.05 0.05 -0.02 | 0.06 0.00 | -1.55 -1.51", "O3 | -0.93 1.94 1.93 | 0.01 0.02 0.02 | 0.04 0.00 | -1.53 -1.49", "O4 | -0.66 -2.49 -0.65 | -0.01 0.02 0.01 | 0.00 0.00 | -1.37 -1.38", "O5 | 1.90 -2.94 1.16 | 0.00 0.01 0.00 | 0.00 0.00 | -1.42 -1.42", "O6 | 0.41 -0.72 -2.33 | 0.00 0.00 0.00 | 0.00 0.00 | -1.37 -1.37", "O7 | 2.82 -0.21 -1.36 | 0.00 0.00 0.00 | 0.00 0.00 | -1.42 -1.42", "O8 | 2.33 -3.00 -1.55 | 0.00 0.00 0.01 | 0.00 0.00 | -1.41 -1.41", "O9 | 2.35 -0.30 1.39 | 0.04 0.00 0.01 | 0.00 0.00 | -1.41 -1.42", "O10 | -3.40 2.44 1.23 | -0.12 0.06 0.07 | 0.04 0.00 | -1.38 -1.38", "O11 | -2.90 -0.45 1.37 | -0.08 -0.06 0.03 | 0.03 0.00 | -1.37 -1.36", "Hf1 | 0.82 0.76 2.34 | -0.04 0.03 -0.03 | 0.01 0.00 | 2.75 2.73", "Hf2 | 1.21 3.83 -0.32 | -0.01 0.00 0.00 | 0.01 0.00 | 2.76 2.75"]}, "curves_in_HSE06": {"columns": "x | Q in u½Å | the cell's energy in eV above its own minimum, of Si_Hf–Y_Hf(-2) | of Si_Hf–Y_Hf(-3). Brackets mark a point that the curve leaves out, as one charge's electrons are changing their state there or before it, and a dash one that wasn't obtained.", "points": ["-1.58 | -3.12 | 2.539 | –", "-1.15 | -2.27 | 1.391 | (2.716)", "-0.76 | -1.49 | 0.603 | (1.988)", "-0.37 | -0.73 | 0.145 | 1.333", "0.00 | 0.00 | 0.000 | 0.765", "0.25 | 0.49 | 0.063 | 0.447", "0.50 | 0.99 | 0.250 | 0.205", "0.75 | 1.48 | 0.555 | 0.052", "1.00 | 1.97 | 0.972 | 0.000", "1.41 | 2.78 | 1.884 | 0.143", "1.84 | 3.64 | 3.105 | 0.596", "2.30 | 4.53 | 4.638 | 1.390", "2.79 | 5.50 | 6.519 | 2.585"]}, "host_crystal": {"primitive_cell_Å": ["5.1136 0.0000 -0.0068", "0.0000 5.1816 0.0000", "-0.8647 0.0000 5.2237"], "supercell_matrix": [[-1, 2, -1], [1, 2, 1], [2, -1, -1]], "nearest_image_Å": 12.4, "means_over_directions_in_r²SCAN": {"optical_permittivity": 4.55, "static_permittivity": 17.6, "mean_longitudinal_optical_phonon_meV": 83}, "masses_of_one_band_and_valley_in_HSE06": {"electron": {"density_of_states": 1.6, "harmonic_mean": 1.3}, "hole": {"density_of_states": 3.1, "harmonic_mean": 2.7}}}, "notes_on_the_results": {"notes_with_values_in_HSE06_unless_they_name_another_method": ["In the search for starts this pair at -3 lay above its separated parts at every Fermi level, so there it isn't bound, and would last only while they can't move."]}, "run_times": ["HSE06 relaxation and search for lower electronic states in our DFT code, 3 runs (144 atoms): 31 to 34 s each on one H100.", "HSE06 in our DFT code: both charges' relaxations, the points of both curves, and the searches for lower electronic states (144 atoms): 225 s on one H100.", "HSE06 relaxation of the perfect supercell, and band edges in the primitive cell, in our DFT code (144 atoms): 19 s on one H200.", "HSE06 electron–phonon couplings with the band edges in our DFT code (144 atoms): 158 s on one H100.", "DD-r²SCAN in our DFT code: both charges' relaxations, the points of both curves, and the searches for lower electronic states (144 atoms): 273 s on one H100.", "DD-r²SCAN relaxation of the perfect supercell, and band edges in the primitive cell, in our DFT code (144 atoms): 17 s on one H200.", "HISS in our DFT code: both charges' relaxations, the points of both curves, and the searches for lower electronic states (144 atoms): 278 s on one H100.", "HISS relaxation of the perfect supercell, and band edges in the primitive cell, in our DFT code (144 atoms): 49 s on one H200.", "r²SCAN in our DFT code: both charges' relaxations, the points of both curves, and the searches for lower electronic states (144 atoms): 1,715 s on 32 vCPUs (Intel Xeon 6975P-C).", "r²SCAN relaxation of the perfect supercell, and band edges in the primitive cell, in our DFT code (144 atoms): 20 s on 32 vCPUs (AMD EPYC)."]}